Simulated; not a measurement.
{"series": "ZnO with n Mn on cation sites, in a cell of 48 formula units, stress-free", "what_changes": "the number n", "about": "These values are gathered from the members' own records, and the series may have further members that aren't given here. A pair of members is compared in the methods that have both. The methods disagree on it if two put it in opposite orders, each by more than any stated margin, and it's otherwise too close to tell if one is within that margin. Signs are counted likewise. A percentage is null where the mean size is within the margin. Agreement between methods doesn't show that they're right.", "quantities": [{"quantity": "the rock salt phase's energy over the wurtzite phase's, in meV per formula unit", "methods_and_checks": ["DFT, from structures that the learned potential PET-MAD proposed. Each semilocal functional has its own relaxations, and any other method is a single point on those of r²SCAN+rVV10. Rock salt's cations are always quasi-random. The nearest checks against measurements follow, for r²SCAN+rVV10. The dopant's share past which rock salt is lower than wurtzite, against where it first appears in films: 33% off on 4 values (mark 25%). This missed our marks. It's 49% against 35 to 40% in AlScN, 37% against 58% in ZnMgO, and 19% against 30% in AlCrN."], "members": [{"member": "n = 0 (Zn48O48)", "r²SCAN+rVV10": 151.7, "r²SCAN": 205.9, "PBEsol": 224.2, "LDA": 216.7, "HSE06": 263.4, "RPA@r²SCAN": 161.8}, {"member": "n = 2 (Zn46Mn2O48)", "r²SCAN+rVV10": 143.5, "r²SCAN": 197.5, "PBEsol": 214.5, "LDA": 208.4, "HSE06": 253.3}, {"member": "n = 4 (Zn44Mn4O48)", "note": "Its own record lists a doubt. In r²SCAN+rVV10 the wurtzite phase has almost no gap, for which the run's four k-points are few.", "r²SCAN+rVV10": 135.0, "r²SCAN": 188.7, "PBEsol": 208.9, "LDA": 202.6, "HSE06": 242.8}, {"member": "n = 8 (Zn40Mn8O48)", "note": "Its own record lists a doubt. In r²SCAN+rVV10 the wurtzite phase has almost no gap, for which the run's four k-points are few. In r²SCAN+rVV10 the rock salt phase has almost no gap, for which the run's four k-points are few.", "r²SCAN+rVV10": 117.4, "r²SCAN": 170.4, "PBEsol": 192.6, "LDA": 185.8, "HSE06": 222.3}, {"member": "n = 12 (Zn36Mn12O48)", "note": "Its own record lists a doubt. In the wurtzite phase the DFT code warned of lower_energy_magnetic_state. In r²SCAN+rVV10 the wurtzite phase has almost no gap, for which the run's four k-points are few. In r²SCAN+rVV10 the rock salt phase has almost no gap, for which the run's four k-points are few.", "r²SCAN+rVV10": 99.2, "r²SCAN": 151.8, "PBEsol": 176.1, "LDA": 168.2, "HSE06": 200.2}, {"member": "n = 16 (Zn32Mn16O48)", "note": "Its own record lists a doubt. In the wurtzite phase the DFT code warned of lower_energy_magnetic_state. In r²SCAN+rVV10 the wurtzite phase has almost no gap, for which the run's four k-points are few. In r²SCAN+rVV10 the rock salt phase has almost no gap, for which the run's four k-points are few.", "r²SCAN+rVV10": 80.7, "r²SCAN": 132.9, "PBEsol": 160.3, "LDA": 150.8, "HSE06": 178.1}], "agreement": {"margin": 2.0, "all methods": {"on_each_member's_sign": {"agree": 6, "disagree": 0}, "on_each_pair's_order": {"agree": 15, "disagree": 0}}, "r²SCAN against r²SCAN+rVV10": {"on_each_member's_sign": {"agree": 6, "disagree": 0}, "on_each_pair's_order": {"agree": 15, "disagree": 0}, "mean_difference": 53.3, "mean_absolute_difference_as_percent_of_the_mean_size": 43.9, "mean_absolute_difference_in_changes_between_members_as_percent_of_their_mean_size": 2.9}, "PBEsol against r²SCAN+rVV10": {"on_each_member's_sign": {"agree": 6, "disagree": 0}, "on_each_pair's_order": {"agree": 15, "disagree": 0}, "mean_difference": 74.9, "mean_absolute_difference_as_percent_of_the_mean_size": 61.7, "mean_absolute_difference_in_changes_between_members_as_percent_of_their_mean_size": 11.4}, "LDA against r²SCAN+rVV10": {"on_each_member's_sign": {"agree": 6, "disagree": 0}, "on_each_pair's_order": {"agree": 15, "disagree": 0}, "mean_difference": 67.5, "mean_absolute_difference_as_percent_of_the_mean_size": 55.7, "mean_absolute_difference_in_changes_between_members_as_percent_of_their_mean_size": 7.7}, "HSE06 against r²SCAN+rVV10": {"on_each_member's_sign": {"agree": 6, "disagree": 0}, "on_each_pair's_order": {"agree": 15, "disagree": 0}, "mean_difference": 105.0, "mean_absolute_difference_as_percent_of_the_mean_size": 87.0, "mean_absolute_difference_in_changes_between_members_as_percent_of_their_mean_size": 19.9}}}, {"quantity": "the wurtzite phase's gap, in eV", "methods_and_checks": ["DFT, from structures that the learned potential PET-MAD proposed. Each semilocal functional has its own relaxations, and any other method is a single point on those of r²SCAN+rVV10. The gap counts a defect's level. The nearest checks against measurements follow. The HSE06 gap, against AlScN, AlBN, AlYN and ZnMgO films: 12% off on 13 values (mark 10%); the changes are 39% off; 7 of 8 go the right way. This missed our marks."], "members": [{"member": "n = 0 (Zn48O48)", "r²SCAN+rVV10": 1.21, "r²SCAN": 1.26, "PBEsol": 0.72, "LDA": 0.81, "HSE06": 2.57, "G₀W₀@r²SCAN": 3.09}, {"member": "n = 2 (Zn46Mn2O48)", "r²SCAN+rVV10": 0.29, "r²SCAN": 0.34, "PBEsol": 0.0, "LDA": 0.0, "HSE06": 1.85}, {"member": "n = 4 (Zn44Mn4O48)", "note": "Its own record lists a doubt. In r²SCAN+rVV10 the wurtzite phase has almost no gap, for which the run's four k-points are few.", "r²SCAN+rVV10": 0.07, "r²SCAN": 0.12, "PBEsol": 0.0, "LDA": 0.0, "HSE06": 1.63}, {"member": "n = 8 (Zn40Mn8O48)", "note": "Its own record lists a doubt. In r²SCAN+rVV10 the wurtzite phase has almost no gap, for which the run's four k-points are few.", "r²SCAN+rVV10": 0.03, "r²SCAN": 0.03, "PBEsol": 0.0, "LDA": 0.0, "HSE06": 1.35}, {"member": "n = 12 (Zn36Mn12O48)", "note": "Its own record lists a doubt. In the wurtzite phase the DFT code warned of lower_energy_magnetic_state. In r²SCAN+rVV10 the wurtzite phase has almost no gap, for which the run's four k-points are few.", "r²SCAN+rVV10": 0.02, "r²SCAN": 0.02, "PBEsol": 0.0, "LDA": 0.0, "HSE06": 1.18}, {"member": "n = 16 (Zn32Mn16O48)", "note": "Its own record lists a doubt. In the wurtzite phase the DFT code warned of lower_energy_magnetic_state. In r²SCAN+rVV10 the wurtzite phase has almost no gap, for which the run's four k-points are few.", "r²SCAN+rVV10": 0.01, "r²SCAN": 0.01, "PBEsol": 0.0, "LDA": 0.0, "HSE06": 1.07}], "agreement": {"margin": 0.03, "all methods": {"on_each_member's_sign": {"agree": 1, "disagree": 0, "too_close_to_tell": 5}, "on_each_pair's_order": {"agree": 5, "disagree": 0, "too_close_to_tell": 10}}, "r²SCAN against r²SCAN+rVV10": {"on_each_member's_sign": {"agree": 3, "disagree": 0, "too_close_to_tell": 3}, "on_each_pair's_order": {"agree": 12, "disagree": 0, "too_close_to_tell": 3}, "mean_difference": 0.025, "mean_absolute_difference_as_percent_of_the_mean_size": 9.2, "mean_absolute_difference_in_changes_between_members_as_percent_of_their_mean_size": 6.6}, "PBEsol against r²SCAN+rVV10": {"on_each_member's_sign": {"agree": 1, "disagree": 0, "too_close_to_tell": 5}, "on_each_pair's_order": {"agree": 5, "disagree": 0, "too_close_to_tell": 10}, "mean_difference": -0.152, "mean_absolute_difference_as_percent_of_the_mean_size": 55.8, "mean_absolute_difference_in_changes_between_members_as_percent_of_their_mean_size": 47.4}, "LDA against r²SCAN+rVV10": {"on_each_member's_sign": {"agree": 1, "disagree": 0, "too_close_to_tell": 5}, "on_each_pair's_order": {"agree": 5, "disagree": 0, "too_close_to_tell": 10}, "mean_difference": -0.137, "mean_absolute_difference_as_percent_of_the_mean_size": 50.3, "mean_absolute_difference_in_changes_between_members_as_percent_of_their_mean_size": 40.9}, "HSE06 against r²SCAN+rVV10": {"on_each_member's_sign": {"agree": 3, "disagree": 0, "too_close_to_tell": 3}, "on_each_pair's_order": {"agree": 12, "disagree": 0, "too_close_to_tell": 3}, "mean_difference": 1.34, "mean_absolute_difference_as_percent_of_the_mean_size": 492.0, "mean_absolute_difference_in_changes_between_members_as_percent_of_their_mean_size": 54.6}}}, {"quantity": "the barrier to uniform reversal by the layered hexagonal structure, in meV per formula unit", "methods_and_checks": ["DFT, from structures that the learned potential PET-MAD proposed. Each semilocal functional has its own relaxations, and any other method is a single point on those of r²SCAN+rVV10. A barrier is its top over the starting state, so it leaves out the larger climb from any lower structure on the way. Barriers have no measured values. The nearest checks against measurements follow, for r²SCAN+rVV10. The steepest slope of a uniform reversal's energy against its polarisation, in stress-free cells, against alloy films' coercive fields: 4.0 times as large on 9 values (mark 50%). This missed our marks. In clamped AlScN it's 6 times. Films switch by nuclei and moving walls. That slope's relative changes, against those of coercive fields: the changes are 39% off; 12 of 14 go the right way. This met our marks."], "members": [{"member": "n = 0 (Zn48O48)", "r²SCAN+rVV10": 107.6, "r²SCAN": 118.8, "PBEsol": 121.7, "LDA": 124.4, "HSE06": 131.2, "RPA@r²SCAN": 106.7}, {"member": "n = 2 (Zn46Mn2O48)", "note": "Its own record lists a doubt. In r²SCAN+rVV10 the top of the route by the layered hexagonal structure has almost no gap, for which the run's four k-points are few.", "r²SCAN+rVV10": 103.6, "r²SCAN": 114.8, "PBEsol": 115.9, "LDA": 118.3, "HSE06": 126.8}, {"member": "n = 4 (Zn44Mn4O48)", "note": "Its own record lists a doubt. In r²SCAN+rVV10 the wurtzite phase has almost no gap, for which the run's four k-points are few. In r²SCAN+rVV10 the top of the route by the layered hexagonal structure has almost no gap, for which the run's four k-points are few.", "r²SCAN+rVV10": 98.9, "r²SCAN": 110.3, "PBEsol": 113.2, "LDA": 115.3, "HSE06": 121.8}, {"member": "n = 8 (Zn40Mn8O48)", "note": "Its own record lists a doubt. In r²SCAN+rVV10 the wurtzite phase has almost no gap, for which the run's four k-points are few. In images of the route by the layered hexagonal structure, the DFT code warned of lower_energy_magnetic_state. In r²SCAN+rVV10 the top of the route by the layered hexagonal structure has almost no gap, for which the run's four k-points are few. In the r²SCAN+rVV10 relaxation's own k-point and electronic state, the top of the route by the layered hexagonal structure lies at 91.8 meV per formula unit, and not 88.9.", "r²SCAN+rVV10": 88.9, "r²SCAN": 100.5, "PBEsol": 105.2, "LDA": 106.6, "HSE06": 112.7}, {"member": "n = 12 (Zn36Mn12O48)", "note": "Its own record lists a doubt. In the wurtzite phase the DFT code warned of lower_energy_magnetic_state. In r²SCAN+rVV10 the wurtzite phase has almost no gap, for which the run's four k-points are few. In images of the route by the layered hexagonal structure, the DFT code warned of lower_energy_magnetic_state. In r²SCAN+rVV10 the top of the route by the layered hexagonal structure has almost no gap, for which the run's four k-points are few.", "r²SCAN+rVV10": 80.7, "r²SCAN": 91.6, "PBEsol": 98.4, "LDA": 99.1, "HSE06": 101.9}, {"member": "n = 16 (Zn32Mn16O48)", "note": "Its own record lists a doubt. In the wurtzite phase the DFT code warned of lower_energy_magnetic_state. In r²SCAN+rVV10 the wurtzite phase has almost no gap, for which the run's four k-points are few. In images of the route by the layered hexagonal structure, the DFT code warned of lower_energy_magnetic_state. In r²SCAN+rVV10 the top of the route by the layered hexagonal structure has almost no gap, for which the run's four k-points are few.", "r²SCAN+rVV10": 72.3, "r²SCAN": 82.8, "PBEsol": 91.2, "LDA": 91.2, "HSE06": 91.7}], "agreement": {"margin": 2.0, "all methods": {"on_each_member's_sign": {"agree": 6, "disagree": 0}, "on_each_pair's_order": {"agree": 15, "disagree": 0}}, "r²SCAN against r²SCAN+rVV10": {"on_each_member's_sign": {"agree": 6, "disagree": 0}, "on_each_pair's_order": {"agree": 15, "disagree": 0}, "mean_difference": 11.1, "mean_absolute_difference_as_percent_of_the_mean_size": 12.1, "mean_absolute_difference_in_changes_between_members_as_percent_of_their_mean_size": 2.7}, "PBEsol against r²SCAN+rVV10": {"on_each_member's_sign": {"agree": 6, "disagree": 0}, "on_each_pair's_order": {"agree": 15, "disagree": 0}, "mean_difference": 15.6, "mean_absolute_difference_as_percent_of_the_mean_size": 17.0, "mean_absolute_difference_in_changes_between_members_as_percent_of_their_mean_size": 17.9}, "LDA against r²SCAN+rVV10": {"on_each_member's_sign": {"agree": 6, "disagree": 0}, "on_each_pair's_order": {"agree": 15, "disagree": 0}, "mean_difference": 17.1, "mean_absolute_difference_as_percent_of_the_mean_size": 18.6, "mean_absolute_difference_in_changes_between_members_as_percent_of_their_mean_size": 10.9}, "HSE06 against r²SCAN+rVV10": {"on_each_member's_sign": {"agree": 6, "disagree": 0}, "on_each_pair's_order": {"agree": 15, "disagree": 0}, "mean_difference": 22.3, "mean_absolute_difference_as_percent_of_the_mean_size": 24.3, "mean_absolute_difference_in_changes_between_members_as_percent_of_their_mean_size": 11.6}}}, {"quantity": "the barrier on the lowest free path found, in meV per formula unit", "methods_and_checks": ["DFT, from structures that the learned potential PET-MAD proposed. Each semilocal functional has its own relaxations, and any other method is a single point on those of r²SCAN+rVV10. A barrier is its top over the starting state, so it leaves out the larger climb from any lower structure on the way. On a free path the rows of atoms needn't reverse in step, so its barrier depends on the cell's size. The main method is r²SCAN+rVV10. The other methods have only the saddle that is highest in the main one. Barriers have no measured values. The nearest checks against measurements follow, for r²SCAN+rVV10. The steepest slope of a uniform reversal's energy against its polarisation, in stress-free cells, against alloy films' coercive fields: 4.0 times as large on 9 values (mark 50%). This missed our marks. In clamped AlScN it's 6 times. Films switch by nuclei and moving walls. That slope's relative changes, against those of coercive fields: the changes are 39% off; 12 of 14 go the right way. This met our marks."], "members": [{"member": "n = 0 (Zn48O48)", "r²SCAN+rVV10": 66.9, "r²SCAN": 61.9, "PBEsol": 59.8, "LDA": 67.2, "HSE06": 55.7}, {"member": "n = 2 (Zn46Mn2O48)", "r²SCAN+rVV10": 65.3, "r²SCAN": 59.8, "PBEsol": 57.1, "LDA": 64.7, "HSE06": 53.0}, {"member": "n = 4 (Zn44Mn4O48)", "note": "Its own record lists a doubt. In r²SCAN+rVV10 the wurtzite phase has almost no gap, for which the run's four k-points are few. In r²SCAN+rVV10 the free path's top has almost no gap, for which the run's four k-points are few.", "r²SCAN+rVV10": 65.3, "r²SCAN": 60.3, "PBEsol": 57.7, "LDA": 65.0, "HSE06": 54.3}, {"member": "n = 8 (Zn40Mn8O48)", "note": "Its own record lists a doubt. In r²SCAN+rVV10 the wurtzite phase has almost no gap, for which the run's four k-points are few. In the free path's top the DFT code warned of lower_energy_magnetic_state. In r²SCAN+rVV10 the free path's top has almost no gap, for which the run's four k-points are few.", "r²SCAN+rVV10": 63.7, "r²SCAN": 58.4, "PBEsol": 56.3, "LDA": 63.5, "HSE06": 52.4}, {"member": "n = 12 (Zn36Mn12O48)", "note": "Its own record lists a doubt. In the wurtzite phase the DFT code warned of lower_energy_magnetic_state. In r²SCAN+rVV10 the wurtzite phase has almost no gap, for which the run's four k-points are few. In the free path's top the DFT code warned of lower_energy_magnetic_state. In r²SCAN+rVV10 the free path's top has almost no gap, for which the run's four k-points are few.", "r²SCAN+rVV10": 62.7, "r²SCAN": 58.0, "PBEsol": 55.9, "LDA": 63.3, "HSE06": 53.1}, {"member": "n = 16 (Zn32Mn16O48)", "note": "Its rows are in step at its top. Its own record lists a doubt. In the wurtzite phase the DFT code warned of lower_energy_magnetic_state. In r²SCAN+rVV10 the wurtzite phase has almost no gap, for which the run's four k-points are few. In PBEsol and LDA no saddle was found near the free path's top, so it has no value there. In r²SCAN+rVV10 the free path's top has almost no gap, for which the run's four k-points are few.", "r²SCAN+rVV10": 71.7, "r²SCAN": 82.4, "HSE06": 91.4}], "agreement": {"margin": 2.0, "all methods": {"on_each_member's_sign": {"agree": 6, "disagree": 0}, "on_each_pair's_order": {"agree": 7, "disagree": 0, "too_close_to_tell": 8}}, "r²SCAN against r²SCAN+rVV10": {"on_each_member's_sign": {"agree": 6, "disagree": 0}, "on_each_pair's_order": {"agree": 8, "disagree": 0, "too_close_to_tell": 7}, "mean_difference": -2.47, "mean_absolute_difference_as_percent_of_the_mean_size": 9.2, "mean_absolute_difference_in_changes_between_members_as_percent_of_their_mean_size": 151.6}, "HSE06 against r²SCAN+rVV10": {"on_each_member's_sign": {"agree": 6, "disagree": 0}, "on_each_pair's_order": {"agree": 7, "disagree": 0, "too_close_to_tell": 8}, "mean_difference": -5.95, "mean_absolute_difference_as_percent_of_the_mean_size": 19.0, "mean_absolute_difference_in_changes_between_members_as_percent_of_their_mean_size": 302.7}, "PBEsol against r²SCAN+rVV10": {"on_each_member's_sign": {"agree": 5, "disagree": 0}, "on_each_pair's_order": {"agree": 2, "disagree": 0, "too_close_to_tell": 8}, "mean_difference": -7.42, "mean_absolute_difference_as_percent_of_the_mean_size": 11.5, "mean_absolute_difference_in_changes_between_members_as_percent_of_their_mean_size": null}, "LDA against r²SCAN+rVV10": {"on_each_member's_sign": {"agree": 5, "disagree": 0}, "on_each_pair's_order": {"agree": 2, "disagree": 0, "too_close_to_tell": 8}, "mean_difference": -0.04, "mean_absolute_difference_as_percent_of_the_mean_size": 0.6, "mean_absolute_difference_in_changes_between_members_as_percent_of_their_mean_size": null}}}]}